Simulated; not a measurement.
{"step": "SiH3CH3* → CH3* + SiH3*", "covered_by": "Si*, 18 in the cell, or 11.8 a nm²", "face": "TaSi₂(10-12)", "about": "Part of a network of reactions for the thermal atomic layer deposition of TaSi2 on itself. The slab was cut from the crystal at rev-vdW-DF2's lattice (a = 4.800, c = 6.586 Å), and is 7.6 Å thick, with its lowest 52% of atoms held and Si outermost. In rev-vdW-DF2 it had the lowest surface energy of 24 endings of 6 low-index faces that aren't polar, each in its smallest cell, at chemical potentials midway between those of the film's equilibria with its two neighbouring solids. In rev-vdW-DF2's tests of this slab with Cl, CO and an adatom, a finer k-mesh than the energies' moved an energy of adsorption by up to 0.009 eV (0.6%), a wider cell (where the site was the same) by 0.01 eV (0.7%), and more held layers by 0.06 eV (3.8%), where the percentages are of those energies' mean size.", "method": "Plane-wave PAW DFT in our DFT code. rev-vdW-DF2 made the structures and vibrations, from starts that learned potentials proposed, and r²SCAN+rVV10, optB88-vdW and RPBE are single points on those structures. optB88-vdW is close kin to rev-vdW-DF2, so their agreement shows little. RPBE has no dispersion, so it binds large fragments too weakly, to the slab and to each other. A star marks what is adsorbed. Energies are electronic, with no zero-point energy unless they say so. PET-MAD ran with D3 dispersion. The slab is Ta27Si60, with its lowest 45 atoms held, in a cell of 1.53 nm² by 27.5 Å, with a dipole correction. Its k-mesh is 2×2 shifted for structures and 3×3 shifted for energies, which are extrapolated from a Gaussian smearing of 0.2 eV. Each energy had a search for lower electronic states. rev-vdW-DF2's also tested for a magnet, and the other methods have spin only where it found one. In a bond or a structure the slab's atoms are marked (s) and the layer's (l), and z is from the slab's highest atom under the layer alone. Atoms count as bonded within 1.22 times the sum of their covalent radii plus 0.1 Å, and hollows of different stacking aren't told apart. Wavenumbers are with the slab held still, so by the reduced mass the stretch of a bond to one of its atoms is too low, by up to about half where that atom is much the lighter. The layer is held still too, so the stretch of a heavy atom's bond to one of its light atoms can be several times too low. The layer serves as the surface. Its atoms stay near their places in the lowest arrangement found in which all touch the slab, and none of the slab's moves by over about 1.8 Å. Each energy is taken against that layer alone. Whatever the equation names is added to the whole layer. Whether such a layer would form, or last at a process's temperature, isn't tested here. Each reactant and product is at its lowest found, in a cell of its own with the whole layer. But SiH3CH3* was sought by landing the free molecule, so a lower form may lie behind a barrier. A path may pass through such a form, and the values still count from the given one.", "the_layer_alone_in_rev-vdW-DF2": {"copies_by_their_bonds": {"Si to 1 Si and 1 Ta": 5, "Si to 3 Si and 1 Ta": 4, "Si to 2 Si and 2 Ta": 4, "Si to 1 Si": 2, "Si to 4 Si and 2 Ta": 1, "Si to 1 Si and 2 Ta": 1, "no bond to the slab": 1}, "contacts_of_bonding_length_between_copies": {"Si–Si": 20}, "it_rebuilds_the_face": "It moves atoms of the slab by up to about 1.6 Å."}, "search": "The learned potential PET-MAD began 18 scans and 40 guesses with the bonds half made, and refined the lowest. DFT tried 3 of its lowest paths, and a lower one may exist. Moves between sites are taken to be faster than the step.", "known_errors": ["Against 15 barriers of small molecules on Ru, Rh, Ir and NiAl, derived from measurements (three are those of functionals that match molecular beams, one of them RPBE), the mean absolute error was 0.41 eV (46% of the mean size) in rev-vdW-DF2, 0.50 (55%) in r²SCAN+rVV10, 0.35 (39%) in optB88-vdW and 0.16 (18%) in RPBE. On average rev-vdW-DF2 put the 7 from the gas 0.56 eV (77%) too low, the 5 splittings on the surface 0.29 eV (31%) too low and the 3 recombinations 0.28 eV (22%) too high. In rev-vdW-DF2, 29 differences between them of over 0.2 eV (0.87 on average) were 58% off, and 86% had the right sign. So rev-vdW-DF2 missed our pass mark (0.2 eV and 25%, with differences under 50% off and 85% right in sign). RPBE met it. Trends between faces are barely tested. No measured case had a halogen, a precursor or a large ligand, or was on Mo or a silicide.", "That check is of clean faces. Among spectators only two values were checked, water's binding among O on Ru and CO's barrier to burning among O on Rh (with 0.44 of a layer, against the measured 0.5), and the mean absolute error was 0.18 eV (20% of the mean size) in rev-vdW-DF2, 0.33 (37%) in r²SCAN+rVV10, 0.18 (21%) in optB88-vdW and 0.27 (30%) in RPBE. These are too few for a pass.", "A lower arrangement may exist. A fragment that is no step's reactant has seldom had such a start.", "Of 161 random states and tops on covered faces, a search twice as long from another seed found one lower by over 0.1 eV for 29 (18%), by 1.12 eV at most, and only a higher one for 25. It found one for 1 of the 2 that had none.", "In 14 random cases with no spin in the narrower cells, VASP's r²SCAN+rVV10 gave the saddles' heights over their two ends within 0.008 eV of this program's on average (1.0% of their mean size), and 0.04 eV at worst."], "outcome": "The top is a saddle that was converged on DFT's forces, with a negative curvature along its mode. DFT relaxations from its two sides gave the structures before and after it. Those could stop at 0.05 eV/Å, so either may be a shelf and no true minimum.", "top_above_the_reactants_eV": {"covered": {"rev-vdW-DF2": 1.55, "r²SCAN+rVV10": 1.54, "optB88-vdW": 1.69, "RPBE": 1.52, "range": "0.17 eV, 11% of their mean size (0.15 eV without RPBE)"}}, "top_above_the_free_molecule_eV": {"covered": {"rev-vdW-DF2": 1.14, "r²SCAN+rVV10": 1.14, "optB88-vdW": 1.21, "RPBE": 1.76, "range": "0.62 eV, 47% of their mean size (0.07 eV without RPBE)", "signs": "agree"}}, "top_above_the_products_eV": {"covered": {"rev-vdW-DF2": 2.66, "r²SCAN+rVV10": 2.93, "optB88-vdW": 2.77, "RPBE": 2.8, "range": "0.27 eV, 10% of their mean size (0.27 eV without RPBE)"}}, "reaction_energy_eV": {"covered": {"rev-vdW-DF2": -1.11, "r²SCAN+rVV10": -1.38, "optB88-vdW": -1.08, "RPBE": -1.28, "range": "0.30 eV, 25% of their mean size (0.30 eV without RPBE)", "signs": "agree"}}, "rates": {"about": "By transition-state theory, at kT/h over the highest in free energy of the top and the two sides, with no tunnelling, diffusion or count of equivalent paths. Where two fragments meet, a constant is per site, and is to be multiplied by both coverages. The adsorbate's atoms vibrate harmonically on a rigid slab, with imaginary modes and those under 50 cm⁻¹ raised to that, which understates the entropy of what is loosely bound. They leave out the layer's own vibrations and the entropy of its arrangements.", "°C": [200, 300, 400], "forward": {"rev-vdW-DF2_zero_point_change_to_the_top_eV": -0.03, "rev-vdW-DF2_prefactor_over_the_top_at_300_°C_per_s": "2.8e+11", "log10_rate_constant_per_s": {"rev-vdW-DF2": [-4.8, -1.9, 0.1], "r²SCAN+rVV10": [-4.7, -1.9, 0.1], "optB88-vdW": [-6.3, -3.2, -1.0], "RPBE": [-4.4, -1.7, 0.3], "range": [1.9, 1.5, 1.3], "range_without_RPBE": [1.6, 1.3, 1.1]}}, "backward": {"rev-vdW-DF2_zero_point_change_to_the_top_eV": -0.01, "rev-vdW-DF2_prefactor_over_the_top_at_300_°C_per_s": "8.3e+11", "log10_rate_constant_per_s": {"rev-vdW-DF2": [-16.3, -11.4, -7.9], "r²SCAN+rVV10": [-19.1, -13.7, -9.9], "optB88-vdW": [-17.5, -12.4, -8.8], "RPBE": [-17.8, -12.6, -9.0], "range": [2.8, 2.3, 2.0], "range_without_RPBE": [2.8, 2.3, 2.0]}}, "from_the_gas": {"about": "Of an ideal gas that is trapped at every collision, and then either leaves or takes this step, on 15 sites a nm².", "collisions_per_site_and_s_at_10_Pa": [12000.0, 11000.0, 10000.0], "log10_chance_per_collision": {"rev-vdW-DF2": [-15.9, -13.7, -12.0], "r²SCAN+rVV10": [-15.9, -13.7, -12.1], "optB88-vdW": [-16.6, -14.3, -12.6], "RPBE": [-22.5, -19.1, -16.6], "range": [6.6, 5.4, 4.6], "range_without_RPBE": [0.7, 0.6, 0.6]}}}, "in_rev-vdW-DF2": {"apart": {"SiH3CH3*": "no bond to the slab", "CH3*": "C to 1 Si", "SiH3*": "Si to 1 Si"}, "along_the_path": {"before": {"eV_against_the_top_on_the_structures_mesh": -1.47, "parting_C1–Si5_Å": 1.88, "bonded": "no bond to the slab"}, "top": {"eV_against_the_top_on_the_structures_mesh": 0.0, "parting_C1–Si5_Å": 2.18, "bonded": "C to 1 Si; Si to 1 Si"}, "after": {"eV_against_the_top_on_the_structures_mesh": -1.47, "parting_C1–Si5_Å": 3.43, "bonded": "C to 1 Si; Si to 1 Si"}}, "at_the_top": {"bonds_to_the_slab_Å": {"C1–Si(l)": [2.17], "Si5–Si(l)": [2.58]}, "own_bonds_Å": {"C1–H2": 1.1, "C1–H3": 1.1, "C1–H4": 1.1, "C1–Si5": 2.18, "Si5–H6": 1.49, "Si5–H7": 1.5, "Si5–H8": 1.49}, "bader_charge_e": -0.1, "bader_charges_e": {"C1": -0.72, "H2": 0.06, "H3": 0.07, "H4": 0.06, "Si5": 2.35, "H6": -0.65, "H7": -0.62, "H8": -0.64}, "work_function_eV": {"the_layer_alone": 4.92, "with_it": 4.26}, "wavenumbers_cm-1": "280i 63 86 104 201 213 297 337 568 587 679 737 833 921 941 1208 1369 1377 2017 2152 2170 2905 2963 3028"}}, "notes": ["SiH3CH3* is taken as it lands from the gas, with no full bond from its Si to the slab. A form with one may be much lower, and may be the one in which it lands on another face.", "The clean face's top is no saddle.", "In RPBE the reactant lies above the free molecule at this structure, so barriers and rates from that state mean little there."], "run_times": ["a search for a fragment's layers with the learned potential PET-MAD (120 atoms): 3,167 s on 16 vCPUs (AMD EPYC).", "anneals by molecular dynamics, and relaxations with a learned potential, and not DFT (105 atoms): 94 s on one shared H100.", "relaxations with a learned potential, and not DFT (105 atoms): 2 s on one shared H100.", "rev-vdW-DF2 relaxation of a slab in our DFT code, 5 runs (105 atoms): 73 to 513 s each on 16 vCPUs (AMD EPYC, Intel Xeon).", "rev-vdW-DF2 single point on a slab in our DFT code, with a search for lower electronic states, 4 runs (105 to 113 atoms): 32 to 865 s each on 16 vCPUs (AMD EPYC, Intel Xeon).", "a search for a fragment's poses with the learned potential PET-MAD (113 atoms): 365 s on 16 vCPUs (Intel Xeon).", "a search for a step's saddles with the learned potential PET-MAD (113 atoms): 2,300 s on 16 vCPUs (Intel Xeon).", "rev-vdW-DF2 search for a saddle and its ends in our DFT code, with the learned potential PET-MAD choosing the steps (113 atoms): 5,359 s on 16 vCPUs (Intel Xeon).", "r²SCAN+rVV10 single point on a slab in our DFT code, with a search for lower electronic states, 2 runs (105 to 113 atoms): 417 to 628 s each on 16 vCPUs (Intel Xeon).", "optB88-vdW single point on a slab in our DFT code, with a search for lower electronic states, 2 runs (105 to 113 atoms): 74 to 151 s each on 16 vCPUs (AMD EPYC, Intel Xeon).", "RPBE single point on a slab in our DFT code, with a search for lower electronic states, 2 runs (105 to 113 atoms): 79 to 279 s each on 16 vCPUs (AMD EPYC, Intel Xeon).", "rev-vdW-DF2 force constants of an adsorbate by finite differences in our DFT code, 2 runs (113 atoms): 563 to 633 s each on 16 vCPUs (AMD EPYC, Intel Xeon)."]}